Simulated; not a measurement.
{"formula": "LaCoGe3", "space_group": "I4mm", "property": "vacancy", "of": {"defect": "Ge vacancy", "site": ["Ge", "2a", 0, 0, 0.5667], "charge": 0}, "method": {"name": "r²SCAN supercell, relaxed in a fixed cell", "program": "dft", "known_error": "In 25 pure metals the vacancy's energy was 0.3 eV from the measured one on average and up to 1.1 eV off; no alloy or metallic compound was checked, and of magnetic compounds only two oxides, whose O vacancies were 0.3 and 0.9 eV too high."}, "notes": ["It is in a supercell of 50 atoms that repeats every 9.7 Å.", "In the compound the chemical potential of Ge is at most its element's, and wherever it is lower, the vacancy costs less by as much.", "An element's sites are numbered in the order in which the structure lists them."], "values": {"formation_energy_with_its_atom_put_in_its_element_eV": 1.71, "the_same_with_no_atom_moved_eV": 1.79, "element_as": "Ge (space group Fd-3m)", "change_of_net_moment_muB": 0.0}, "structure": {"cell": {"a": 4.342, "c": 9.855}, "sites": [["La", "2a", 0, 0, 0], ["Co", "2a", 0, 0, 0.3341], ["Ge", "2a", 0, 0, 0.5667], ["Ge", "4b", 0, 0.5, 0.2415]], "relaxed_in": "r²SCAN", "starting_structure": "a measured one from the Crystallography Open Database"}, "ground_state": {"method": "r²SCAN", "program": "dft", "energy_above_hull_meV_per_atom": 0, "magnetic_order": "none"}, "notes_on_the_results": {"notes": ["Of the sites that DFT relaxed, the cheapest is Ge1.", "Relaxing moves the nearest atom, Co, by 0.11 Å outwards.", "A learned potential (PET-OMat) gave DFT its first guesses, and found no other low minimum by pushing the atoms around this vacancy. Also relaxed: Ge2, 0.36 eV higher (its largest move is Co's 0.19 Å). That comparison is only on the relaxation's coarser k-points."]}, "run_times": {"this_property": ["The learned potential PET-OMat, relaxations of a supercell with a vacancy (49 atoms, 2 defect positions): 26 s on 16 vCPUs (AMD EPYC).", "r²SCAN relaxation in a fixed cell, 3 runs (18 k-points, 4 steps): from 55 s to 84 s (both of those: 49 atoms) on 16 vCPUs, summing to 3.6 min.", "r²SCAN single point, 8 runs: from 33 s (49 atoms, 18 k-points) to 6.8 min (49 atoms, 150 k-points) on 16 vCPUs, summing to 21 min.", "r²SCAN single point (5 atoms, 180 k-points): 18 s on 4 vCPUs (Intel Xeon).", "Together these used 6.6 vCPU-hours.", "Its runs, timed or not, include those on the perfect crystal, but not any shared ones behind its element's energy."]}}